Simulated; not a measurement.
{"conductor": "IrAl (CsCl type)", "space_group": "Pm-3m (221)", "shape": "a free-standing (110) film", "atoms_in_the_bare_cut's_repeat": "Al11Ir11", "nominal_thickness_nm_at_r²SCAN's_lattice": 2.33, "series": ["The (110) films of IrAl (CsCl type)"], "about": "The ballistic conductance counts the channels that are open along the current, with the atoms at rest. It's the most that this perfect periodic structure could pass, with ideal contacts, and isn't a resistivity: a real line conducts far less once it's longer than a mean free path, and roughness can scatter its surface's states most.", "method": "Plane-wave PAW DFT in VASP, in r²SCAN, PBEsol, RPBE and PBEsol+SOC, at 450 eV, with the datasets Al and Ir, about 15 Å of vacuum and no dipole correction. The structure is r²SCAN's, and in PBEsol and RPBE it's scaled evenly to that method's own bulk volume, without being relaxed again. PBEsol+SOC adds spin–orbit coupling to PBEsol's converged potential, without further self-consistency. The self-consistent run, which gives the work function, has a Gaussian smearing of 0.06 eV, and k-points that span 60 Å or more. In its fixed potential we took the bands and their slopes at 507 k-points in r²SCAN, on a mesh that is 2 times as fine near the Fermi level. Our own script then continued each level linearly across its cell of that mesh, found the chemical potential at 300 K, and averaged the number of open channels over the electrons' energies. The bulk's values are calculated likewise, along the same direction. The nominal thickness is that of a layer that holds the conductor's atoms at the bulk's mean volume for an atom. The excess energy is at 0 K, over as much of the bulk crystal as its atoms make. 1 fΩ m² is 10⁻¹⁵ Ω m², and one quantum is 77.5 µS.", "structure_found_by": "It's a flat cut through the crystal. It keeps r²SCAN's bulk lattice along its plane, in the shortest repeat. PBEsol relaxed all its atoms, both as cut and from a shaken start with no symmetry. The shaken one ended no lower, to within 7 meV, so r²SCAN then relaxed the other. Longer repeats and other packings weren't searched, so it needn't be the lowest form, and a real film might reconstruct or break up. r²SCAN's relaxation has 0.1 eV of smearing, and k-points that span 40 Å or more. With those it also tried a start with parallel moments and one with mixed signs. No moment of 0.1 μB stayed that lowers the cell by 3 meV, so the final runs start with no spin.", "tests": "Our sums gave free electrons' exact conductance within 1% in one, two and three dimensions, but they can miscount at a node or a small gap, usually upwards, unless the mesh there is very fine. Several metals' bulk conductances are within about 1% of those that a second code, our DFT code, gave by another method, and CoSi's and CuAl2's within 3%. A finer mesh moved most tested bulks' by at most about 1%. In seven films, of Cu, Ru, Mo, NiAl, MoP, CoSi and NbAs, a cutoff of 600 eV, 5 Å more vacuum, denser k-points or a finer mesh for the bands moved r²SCAN's conductance by at most 1.1%, its excess energy by 0.4% and its work function by 0.03 eV (0.7%). ", "lab_check": "The conductance hasn't been checked against measurements. The work functions missed our check, on 24 clean faces of ten elements, in films of 1.5 nm or more, against Derry, Kern and Worth's recommended values (as arXiv:1902.07811 quotes them). On average r²SCAN's were 0.28 eV (5.9%) off, PBEsol's 0.20 eV (4.2%) and RPBE's 0.41 eV (8.7%), mostly too low, where our mark was 5%. Their changes between faces were 38 to 43% off, against a mark of 35%, though about 89% had the right sign.", "results": {"r²SCAN": {"ballistic_conductance_along": {"[001]": {"in_quanta_of_2e2_over_h_per_nm_of_width": 13.4, "per_area_of_the_cross_section_per_fOhm_m2": 0.446, "the_bulk's_per_fOhm_m2": 0.322, "over_the_bulk's": 1.38, "quanta_with_the_chemical_potential_shifted_by_eV": {"-0.2": 14.5, "-0.1": 13.5, "+0.1": 13.1, "+0.2": 12.8}, "conductivity_over_the_bulk's_if_all_states_had_one_lifetime": 1.16}, "[1-10]": {"in_quanta_of_2e2_over_h_per_nm_of_width": 7.67, "per_area_of_the_cross_section_per_fOhm_m2": 0.255, "the_bulk's_per_fOhm_m2": 0.306, "over_the_bulk's": 0.834, "quanta_with_the_chemical_potential_shifted_by_eV": {"-0.2": 8.68, "-0.1": 7.89, "+0.1": 7.59, "+0.2": 8.28}, "conductivity_over_the_bulk's_if_all_states_had_one_lifetime": 0.696}}, "density_of_states_at_the_chemical_potential_per_eV_and_atom_of_the_conductor": 0.216, "the_bulk's_density_of_states": 0.181, "work_function_eV": 5.11, "excess_energy_eV_per_atom": 0.142, "excess_energy_per_nominal_surface_J_m2": 1.97}, "PBEsol": {"lengths_scaled_by": 0.9989, "ballistic_conductance_along": {"[001]": {"in_quanta_of_2e2_over_h_per_nm_of_width": 13.7, "per_area_of_the_cross_section_per_fOhm_m2": 0.457, "the_bulk's_per_fOhm_m2": 0.343, "over_the_bulk's": 1.34, "quanta_with_the_chemical_potential_shifted_by_eV": {"-0.2": 15.0, "-0.1": 13.8, "+0.1": 13.0, "+0.2": 13.3}, "conductivity_over_the_bulk's_if_all_states_had_one_lifetime": 1.07}, "[1-10]": {"in_quanta_of_2e2_over_h_per_nm_of_width": 8.18, "per_area_of_the_cross_section_per_fOhm_m2": 0.272, "the_bulk's_per_fOhm_m2": 0.321, "over_the_bulk's": 0.849, "quanta_with_the_chemical_potential_shifted_by_eV": {"-0.2": 9.0, "-0.1": 8.23, "+0.1": 8.0, "+0.2": 9.2}, "conductivity_over_the_bulk's_if_all_states_had_one_lifetime": 0.672}}, "density_of_states_at_the_chemical_potential_per_eV_and_atom_of_the_conductor": 0.238, "the_bulk's_density_of_states": 0.194, "work_function_eV": 5.13, "excess_energy_eV_per_atom": 0.145, "excess_energy_per_nominal_surface_J_m2": 2.02}, "RPBE": {"lengths_scaled_by": 1.0122, "ballistic_conductance_along": {"[001]": {"in_quanta_of_2e2_over_h_per_nm_of_width": 13.6, "per_area_of_the_cross_section_per_fOhm_m2": 0.446, "the_bulk's_per_fOhm_m2": 0.345, "over_the_bulk's": 1.29, "quanta_with_the_chemical_potential_shifted_by_eV": {"-0.2": 15.0, "-0.1": 13.8, "+0.1": 12.9, "+0.2": 13.5}, "conductivity_over_the_bulk's_if_all_states_had_one_lifetime": 1.03}, "[1-10]": {"in_quanta_of_2e2_over_h_per_nm_of_width": 8.11, "per_area_of_the_cross_section_per_fOhm_m2": 0.266, "the_bulk's_per_fOhm_m2": 0.321, "over_the_bulk's": 0.829, "quanta_with_the_chemical_potential_shifted_by_eV": {"-0.2": 9.13, "-0.1": 8.31, "+0.1": 8.0, "+0.2": 9.49}, "conductivity_over_the_bulk's_if_all_states_had_one_lifetime": 0.664}}, "density_of_states_at_the_chemical_potential_per_eV_and_atom_of_the_conductor": 0.251, "the_bulk's_density_of_states": 0.21, "work_function_eV": 4.91, "excess_energy_eV_per_atom": 0.118, "excess_energy_per_nominal_surface_J_m2": 1.6}, "PBEsol+SOC": {"lengths_scaled_by": 0.9989, "ballistic_conductance_along": {"[001]": {"in_quanta_of_2e2_over_h_per_nm_of_width": 12.9, "per_area_of_the_cross_section_per_fOhm_m2": 0.43, "the_bulk's_per_fOhm_m2": 0.326, "over_the_bulk's": 1.32, "quanta_with_the_chemical_potential_shifted_by_eV": {"-0.2": 14.3, "-0.1": 13.1, "+0.1": 12.5, "+0.2": 13.5}, "conductivity_over_the_bulk's_if_all_states_had_one_lifetime": 1.04}, "[1-10]": {"in_quanta_of_2e2_over_h_per_nm_of_width": 7.44, "per_area_of_the_cross_section_per_fOhm_m2": 0.248, "the_bulk's_per_fOhm_m2": 0.307, "over_the_bulk's": 0.808, "quanta_with_the_chemical_potential_shifted_by_eV": {"-0.2": 8.02, "-0.1": 7.42, "+0.1": 7.18, "+0.2": 8.3}, "conductivity_over_the_bulk's_if_all_states_had_one_lifetime": 0.603}}, "density_of_states_at_the_chemical_potential_per_eV_and_atom_of_the_conductor": 0.229, "the_bulk's_density_of_states": 0.198}}, "agreement_on_the_conductance_per_area": {"[001]": {"range_across_methods_as_percent_of_their_mean": 6, "it_is": "above the bulk's in every method"}, "[1-10]": {"range_across_methods_as_percent_of_their_mean": 9, "it_is": "below the bulk's in every method"}}, "inside_the_film": {"about": "In r²SCAN. The shares of the conductance along [001] weigh each state by its projections on the atoms' spheres, which favour d orbitals.", "layers": 11, "spacings_of_the_top_layers_in_the_bulk_and_here_A": [[2.117, 2.145], [2.117, 2.113], [2.117, 2.115]], "percent_of_the_conductance_by_layer_from_the_top": [["AlIr", 17.2], ["AlIr", 11.0], ["AlIr", 7.5], ["AlIr", 5.7], ["AlIr", 5.7], ["AlIr", 5.9], ["AlIr", 5.7], ["AlIr", 5.7], ["AlIr", 7.5], ["AlIr", 11.0], ["AlIr", 17.2]]}, "structure_in_r²SCAN": {"repeat_A": [[2.994, 0.0, 0.0], [0.0, 4.2342, 0.0]], "currents'_directions": {"[001]": [1.0, 0.0, 0.0], "[1-10]": [0.0, 1.0, 0.0]}, "atoms_A": [["Al", 1.497, 2.117, 7.389], ["Ir", 0.0, 0.0, 7.614], ["Al", 1.497, 0.0, 9.595], ["Ir", 0.0, 2.117, 9.698], ["Al", 1.497, 2.117, 11.737], ["Ir", 0.0, 0.0, 11.781], ["Al", 1.497, 0.0, 13.86], ["Ir", 0.0, 2.117, 13.889], ["Al", 1.497, 2.117, 15.981], ["Ir", 0.0, 0.0, 15.994], ["Al", 1.497, 0.0, 18.1], ["Ir", 0.0, 2.117, 18.1], ["Al", 1.497, 2.117, 20.219], ["Ir", 0.0, 0.0, 20.206], ["Al", 1.497, 0.0, 22.34], ["Ir", 0.0, 2.117, 22.311], ["Al", 1.497, 2.117, 24.463], ["Ir", 0.0, 0.0, 24.419], ["Al", 1.497, 0.0, 26.605], ["Ir", 0.0, 2.117, 26.502], ["Al", 1.497, 2.117, 28.811], ["Ir", 0.0, 0.0, 28.586]]}, "run_times": ["r²SCAN relaxation of a bulk crystal, in VASP, 2 runs (2 atoms): 14 to 30 s each on 16 vCPUs (AMD EPYC, Intel Xeon).", "r²SCAN bands of a bulk crystal, in VASP (2 atoms): 259 s on 16 vCPUs (AMD EPYC).", "PBEsol relaxation of a bulk crystal, in VASP, 2 runs (2 atoms): 6 to 9 s each on 16 vCPUs (AMD EPYC, Intel Xeon).", "PBEsol bands of a bulk crystal, in VASP (2 atoms): 107 s on 16 vCPUs (AMD EPYC).", "RPBE relaxation of a bulk crystal, in VASP, 2 runs (2 atoms): 5 to 11 s each on 16 vCPUs (Intel Xeon).", "RPBE bands of a bulk crystal, in VASP (2 atoms): 81 s on 16 vCPUs (AMD EPYC).", "PBEsol bands with spin–orbit coupling of a bulk crystal, in VASP (2 atoms): 202 s on 16 vCPUs (Intel Xeon).", "PBEsol relaxation of a film, in VASP, 2 runs (22 atoms): 425 to 1,484 s each on 16 vCPUs (AMD EPYC, Intel Xeon).", "r²SCAN relaxation of a film, in VASP (22 atoms): 861 s on 16 vCPUs (AMD EPYC).", "r²SCAN single point of a film, in VASP, 2 runs (22 atoms): 1,273 to 1,528 s each on 16 vCPUs (AMD EPYC, Intel Xeon).", "r²SCAN bands of a film, in VASP (22 atoms): 9,393 s on 16 vCPUs (Intel Xeon).", "r²SCAN single point of a bulk crystal, in VASP (2 atoms): 103 s on 16 vCPUs (AMD EPYC).", "PBEsol bands of a film, in VASP (22 atoms): 3,238 s on 16 vCPUs (AMD EPYC).", "PBEsol single point of a bulk crystal, in VASP (2 atoms): 40 s on 16 vCPUs (AMD EPYC).", "RPBE bands of a film, in VASP (22 atoms): 3,149 s on 16 vCPUs (Intel Xeon).", "RPBE single point of a bulk crystal, in VASP (2 atoms): 69 s on 16 vCPUs (AMD EPYC).", "PBEsol bands with spin–orbit coupling of a film, in VASP (22 atoms): 5,154 s on 16 vCPUs (AMD EPYC)."]}